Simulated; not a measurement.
{"material": "amorphous Ba₀.₆Si₀.₄O₁.₄ on GaAs", "family": "amorphous insulators on silicon, germanium and other cubic channels", "design": {"channel": "GaAs", "host": "Ba", "guest": "Si", "share": 0.4, "nitrogen": 0}, "what": "one cell of amorphous Ba₀.₆Si₀.₄O₁.₄", "formula": "Ba25O59Si17", "method": "Quenched from the melt with the learned potential PET-MAD, which also gave the vibrations, and relaxed with its cell in r²SCAN (our DFT code). The gap with vibrations is from one snapshot, so its difference from the gap at rest is noisy. A gap is at Γ. It passes over one filled level for every 20 anions, and up to as many empty ones that are spread over fewer than ten atoms. The optical permittivity is from r²SCAN in VASP.", "check_against_measurements": {"summary": "This method failed its check, against internal photoemission from one group on 12 channels and photoemission from seven groups on silicon. Between channels, a change in the insulator's conduction edge over the channel's valence edge was 0.68 eV off (root mean square), where 0.5 was allowed and predicting no change gives 0.70. A change of insulator was 0.69 eV off for electrons, against 0.64, and 0.87 for holes, against 0.92. Without silica, both were about twice as far off as predicting no change. Against internal photoemission, the conduction edges of insulators other than silica lay 0.5 eV too low on silicon, on average, and 0.5 eV too high on germanium. Barriers for holes were 0.7 eV too high on average, and Al₂O₃'s and HfO₂'s on silicon 0.9 to 2.3 eV too high. Nine of the alloy channels weren't compared, SiGe among them. The channel's gap, which the barrier for electrons subtracts, is unchecked, as are the density, the permittivity and the bonds.", "properties": {}}, "caveats": ["By our own rule, a cell is partly crystallised if its cations' strongest Bragg peak is over half a perfect crystal's. Glassy ones have 0.15 to 0.4 of it, and some lie between.", "The hybrid's gaps of these glasses can miss those of real films by about 2 eV either way. Silica's is 9.9 eV against a measured 8.9 (Afanas'ev and Stesmans, 2000)."], "quench_ps": 13.8, "partly_crystallised": false, "density_g_cm3": 4.429, "optical_permittivity_zz": 2.899, "gap_ev": {"r2scan": 3.532, "hse06": 4.365, "dielectric_dependent_pbe0": 5.869, "dielectric_dependent_pbe0_with_vibrations": 5.762}, "cations": {"Ba": {"anions_around": 6.32, "median_bond_angstrom": 2.771}, "Si": {"anions_around": 4.0, "median_bond_angstrom": 1.629}}, "largest_force_left_ev_angstrom": 0.038, "structure_from_learned_potential": {"lattice_angstrom": [[12.268, 0.0, 0.0], [0.0, 12.268, 0.0], [0.0, 0.0, 12.268]], "sites_fractional": [["Ba", 0.9442, 0.2263, 0.617], ["Si", 0.6794, 0.1387, 0.2865], ["Ba", 0.3233, 0.6521, 0.3553], ["O", 0.2382, 0.4692, 0.8909], ["Si", 0.1299, 0.2269, 0.383], ["O", 0.4297, 0.2106, 0.6414], ["O", 0.9558, 0.5278, 0.5274], ["Ba", 0.0982, 0.6801, 0.8829], ["O", 0.7737, 0.6891, 0.7792], ["Si", 0.414, 0.477, 0.5345], ["O", 0.8092, 0.1732, 0.2626], ["Ba", 0.485, 0.1009, 0.8652], ["O", 0.7882, 0.5006, 0.8817], ["O", 0.4819, 0.3352, 0.2135], ["O", 0.1822, 0.6959, 0.5019], ["Ba", 0.3056, 0.4292, 0.1141], ["O", 0.4673, 0.231, 0.0276], ["Ba", 0.9427, 0.3823, 0.9713], ["Ba", 0.6163, 0.3807, 0.9687], ["Ba", 0.7011, 0.7634, 0.3217], ["Si", 0.2374, 0.9118, 0.8916], ["Si", 0.7867, 0.1813, 0.8659], ["O", 0.4046, 0.1346, 0.218], ["O", 0.2648, 0.7983, 0.9474], ["O", 0.1042, 0.3033, 0.488], ["O", 0.0062, 0.1915, 0.3312], ["O", 0.1994, 0.1196, 0.4145], ["Si", 0.8267, 0.4978, 0.5305], ["Ba", 0.2124, 0.1177, 0.1489], ["O", 0.5217, 0.4071, 0.5047], ["Si", 0.9541, 0.7835, 0.2332], ["Ba", 0.9421, 0.7385, 0.5436], ["Ba", 0.7884, 0.6676, 0.0197], ["O", 0.9403, 0.8779, 0.7036], ["Si", 0.5602, 0.6052, 0.1423], ["O", 0.0142, 0.5851, 0.0475], ["Ba", 0.6083, 0.0165, 0.5075], ["Ba", 0.2662, 0.0699, 0.6045], ["O", 0.5208, 0.6059, 0.2696], ["Ba", 0.3953, 0.5758, 0.8035], ["O", 0.7132, 0.8379, 0.5128], ["O", 0.6656, 0.5233, 0.126], ["Ba", 0.6586, 0.2885, 0.6254], ["O", 0.8463, 0.0613, 0.8841], ["O", 0.3256, 0.9316, 0.789], ["O", 0.1372, 0.8617, 0.6253], ["O", 0.8074, 0.3746, 0.4911], ["Si", 0.207, 0.3408, 0.8739], ["Ba", 0.7396, 0.9366, 0.7545], ["O", 0.3065, 0.2774, 0.8034], ["O", 0.7672, 0.2373, 0.9845], ["O", 0.6731, 0.1649, 0.799], ["Si", 0.0584, 0.928, 0.7125], ["Si", 0.8291, 0.568, 0.7745], ["Si", 0.4887, 0.2146, 0.1558], ["O", 0.6901, 0.008, 0.3059], ["O", 0.0735, 0.0566, 0.6894], ["Ba", 0.886, 0.0201, 0.4163], ["Ba", 0.628, 0.6798, 0.6162], ["O", 0.9248, 0.345, 0.1933], ["O", 0.1646, 0.5763, 0.2101], ["O", 0.1888, 0.2835, 0.9926], ["O", 0.611, 0.7281, 0.1186], ["O", 0.6162, 0.1662, 0.1717], ["O", 0.9528, 0.6439, 0.2454], ["O", 0.6128, 0.951, 0.9394], ["O", 0.0984, 0.3251, 0.8003], ["Ba", 0.0482, 0.1245, 0.9024], ["O", 0.4951, 0.9572, 0.6692], ["Ba", 0.0267, 0.4513, 0.339], ["Ba", 0.6539, 0.4225, 0.3249], ["O", 0.5025, 0.3705, 0.7791], ["Ba", 0.3931, 0.2618, 0.3937], ["O", 0.7592, 0.5879, 0.4592], ["Ba", 0.1275, 0.4774, 0.6406], ["O", 0.2196, 0.6732, 0.7128], ["O", 0.9611, 0.5712, 0.7668], ["O", 0.78, 0.508, 0.6596], ["Si", 0.4154, 0.8634, 0.7106], ["O", 0.3465, 0.4143, 0.6401], ["O", 0.2405, 0.0198, 0.9637], ["Si", 0.9305, 0.217, 0.2167], ["O", 0.3405, 0.8226, 0.6043], ["O", 0.1124, 0.9038, 0.8354], ["O", 0.8739, 0.2577, 0.8017], ["O", 0.9781, 0.1424, 0.1202], ["Si", 0.0608, 0.6361, 0.1582], ["O", 0.0686, 0.7731, 0.1588], ["O", 0.6225, 0.2031, 0.3849], ["Ba", 0.7585, 0.0164, 0.071], ["O", 0.8518, 0.8236, 0.1627], ["O", 0.7849, 0.097, 0.5721], ["Ba", 0.4768, 0.8175, 0.9932], ["O", 0.1902, 0.2944, 0.2853], ["O", 0.4655, 0.5771, 0.0513], ["O", 0.3269, 0.4693, 0.435], ["Si", 0.2222, 0.7553, 0.6104], ["O", 0.4371, 0.599, 0.5748], ["O", 0.4749, 0.7672, 0.7751], ["Si", 0.4014, 0.3157, 0.7158], ["O", 0.9543, 0.8333, 0.353]]}, "structure_after_r2scan": {"lattice_angstrom": [[12.14, 0.197, -0.196], [0.197, 12.531, 0.014], [-0.196, 0.014, 11.971]], "sites_fractional": [["Ba", 0.9548, 0.2453, 0.6134], ["Si", 0.6915, 0.1518, 0.2877], ["Ba", 0.3193, 0.6613, 0.3563], ["O", 0.2377, 0.4499, 0.8776], ["Si", 0.1439, 0.2179, 0.39], ["O", 0.4428, 0.2193, 0.6366], ["O", 0.9602, 0.5195, 0.5288], ["Ba", 0.0531, 0.7107, 0.8699], ["O", 0.7942, 0.6808, 0.7871], ["Si", 0.4116, 0.4836, 0.5378], ["O", 0.8203, 0.1844, 0.2677], ["Ba", 0.4812, 0.1021, 0.8644], ["O", 0.7801, 0.4919, 0.8833], ["O", 0.4769, 0.3364, 0.2145], ["O", 0.1672, 0.6998, 0.4955], ["Ba", 0.3069, 0.4295, 0.1061], ["O", 0.4544, 0.2247, 0.032], ["Ba", 0.9556, 0.3864, 0.9652], ["Ba", 0.623, 0.3658, 0.9771], ["Ba", 0.7008, 0.7538, 0.3183], ["Si", 0.2344, 0.9056, 0.8877], ["Si", 0.7922, 0.1829, 0.8708], ["O", 0.4262, 0.1322, 0.2353], ["O", 0.2542, 0.7868, 0.9324], ["O", 0.1385, 0.2838, 0.507], ["O", 0.0125, 0.1963, 0.3509], ["O", 0.2165, 0.1087, 0.4075], ["Si", 0.8291, 0.4962, 0.5286], ["Ba", 0.2302, 0.1169, 0.1544], ["O", 0.5233, 0.4174, 0.5084], ["Si", 0.95, 0.7843, 0.2287], ["Ba", 0.9415, 0.7303, 0.5331], ["Ba", 0.7786, 0.6592, 0.019], ["O", 0.9368, 0.8722, 0.6977], ["Si", 0.5492, 0.6044, 0.1375], ["O", 0.0139, 0.5944, 0.0402], ["Ba", 0.5879, 0.0135, 0.4852], ["Ba", 0.2592, 0.0943, 0.6171], ["O", 0.5098, 0.6061, 0.2666], ["Ba", 0.3809, 0.5887, 0.8159], ["O", 0.6928, 0.8331, 0.5071], ["O", 0.6574, 0.5229, 0.1265], ["Ba", 0.6636, 0.2806, 0.626], ["O", 0.8491, 0.0614, 0.8826], ["O", 0.32, 0.9296, 0.785], ["O", 0.1317, 0.8706, 0.6151], ["O", 0.8082, 0.3762, 0.489], ["Si", 0.2105, 0.3242, 0.8663], ["Ba", 0.735, 0.9484, 0.7454], ["O", 0.3123, 0.2645, 0.7943], ["O", 0.7946, 0.2373, 0.9936], ["O", 0.6674, 0.1757, 0.8193], ["Si", 0.0494, 0.9339, 0.7004], ["Si", 0.8328, 0.555, 0.7797], ["Si", 0.4916, 0.2162, 0.1618], ["O", 0.7027, 0.0228, 0.3023], ["O", 0.0505, 0.0586, 0.67], ["Ba", 0.8889, 0.0225, 0.4358], ["Ba", 0.626, 0.6782, 0.6208], ["O", 0.9467, 0.3417, 0.1929], ["O", 0.1672, 0.576, 0.2101], ["O", 0.1938, 0.2724, 0.9888], ["O", 0.5988, 0.724, 0.1152], ["O", 0.6269, 0.1835, 0.1678], ["O", 0.9541, 0.6475, 0.245], ["O", 0.6122, 0.9543, 0.9419], ["O", 0.1008, 0.3037, 0.7888], ["Ba", 0.0473, 0.1198, 0.9106], ["O", 0.477, 0.961, 0.6554], ["Ba", 0.0492, 0.4488, 0.3409], ["Ba", 0.6486, 0.4262, 0.3272], ["O", 0.5033, 0.371, 0.791], ["Ba", 0.3975, 0.2698, 0.4041], ["O", 0.7618, 0.5888, 0.4557], ["Ba", 0.1344, 0.4798, 0.6538], ["O", 0.1956, 0.6816, 0.7129], ["O", 0.9661, 0.5401, 0.7832], ["O", 0.7819, 0.5077, 0.6585], ["Si", 0.4094, 0.8643, 0.7028], ["O", 0.3488, 0.4174, 0.6421], ["O", 0.2496, 0.0022, 0.9733], ["Si", 0.944, 0.2174, 0.2244], ["O", 0.333, 0.8115, 0.6008], ["O", 0.107, 0.9203, 0.8293], ["O", 0.8688, 0.2548, 0.7938], ["O", 0.9951, 0.1342, 0.1363], ["Si", 0.0618, 0.6394, 0.1562], ["O", 0.0686, 0.7737, 0.1606], ["O", 0.6311, 0.2123, 0.3876], ["Ba", 0.7646, 0.017, 0.0752], ["O", 0.8476, 0.8196, 0.1478], ["O", 0.7614, 0.0858, 0.5788], ["Ba", 0.4722, 0.831, 0.9921], ["O", 0.1951, 0.2889, 0.2908], ["O", 0.4549, 0.5772, 0.0414], ["O", 0.321, 0.4781, 0.4349], ["Si", 0.2098, 0.7587, 0.6063], ["O", 0.4308, 0.6019, 0.583], ["O", 0.4792, 0.7743, 0.7726], ["Si", 0.408, 0.3185, 0.7167], ["O", 0.9415, 0.8371, 0.3492]]}, "run_times": ["r²SCAN and HSE06 on the channel's crystal in our DFT code (8 atoms): 46 s on 16 vCPUs (Intel Xeon).", "melt, quench and vibrations of the glass with PET-MAD, 6 runs (101 atoms): 2,441 to 2,555 s each on 4 vCPUs (AMD EPYC).", "r²SCAN relaxation of the glass in our DFT code, 6 runs (101 atoms): 226 to 687 s each on 16 vCPUs (AMD EPYC, Intel Xeon).", "levels of the glass in our DFT code, once with HSE06 and twice with dielectric-dependent PBE0, 6 runs (101 atoms): 217 to 261 s each on 16 vCPUs (AMD EPYC).", "melt and quench of the insulator on the channel with PET-MAD, 10 runs (227 atoms): 557 to 1,457 s each on 16 vCPUs (AMD EPYC, Intel Xeon).", "r²SCAN relaxation of the stack in our DFT code, 10 runs (227 atoms): 306 to 691 s each on 16 vCPUs (Intel Xeon)."]}